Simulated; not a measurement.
{"formula": "EuV2O6", "space_group": "C2/m", "property": "magnetic ordering temperature, exchange couplings and magnons", "method": {"name": "r²SCAN+U (U = 5.4 eV on Eu) linear response, with a classical Monte Carlo", "program": "The DFT code and UppASD 6.0.2", "known_error": "Our tests had too few crystals with such spins to give its error."}, "notes": ["The spins are turned slightly, with all the electrons free to relax, and the energy is mapped on E = −Σ J e·e over pairs of unit vectors, so a positive J favours parallel spins.", "The response is on a k-mesh of 225 points, with 102 empty bands and a smearing of 0.05 eV.", "The Curie–Weiss temperature is much rougher than an ordering temperature, and can have the wrong sign where couplings compete.", "The remaining notes are on the crystal's structure and ground state.", "r²SCAN can make the volume of a compound of divalent Eu 5% too small. It also binds trivalent Eu too weakly, by about 0.6 eV for each Eu atom beyond its usual error, in our test against measurement.", "r²SCAN can choose the wrong magnetic order in a metal."], "caution": "Some of these results are doubtful; see the notes after them.", "values": {"curie_temperature_K": null}, "structure": {"cell": {"a": 10.431, "b": 3.718, "c": 7.048, "beta": 104.35}, "sites": [["Eu", "2a", 0, 0, 0], ["V", "4i", 0.2388, 0, 0.6668], ["O", "4i", 0.0972, 0, 0.7248], ["O", "4i", 0.2361, 0, 0.3898], ["O", "4i", 0.3655, 0, 0.8769]], "relaxed_in": "r²SCAN", "starting_structure": "a guess, made by putting other elements into another crystal's structure, and relaxing or resizing it with learned potentials"}, "ground_state": {"method": "r²SCAN", "program": "dft", "energy_above_hull_meV_per_atom": 23, "magnetic_order": "ferromagnetic"}, "notes_on_the_results": {"notes": ["None of the figures below is given as a value, since its Eu has the moment of the trivalent ion, whose real orbital moment cancels its spin, so that the real crystal may lack the model's spins on Eu.", "In this calculation it is an insulator, with a gap of 0.17 eV. That is judged on a k-mesh, between whose points so narrow a gap may close. Its spins are Eu 6.99 μB, with what they induce around them. The moment on V (0.11 μB) counts as induced, and not as a spin.", "The chief couplings in meV, each with the first atom's number of such neighbours: Eu–Eu +5.21 (2 at 3.72 Å), +1.05 (4 at 5.54 Å), +0.20 (4 at 7.88 Å).", "All of one atom's couplings add up to: Eu +16.2 meV. The model fades them out between 7 and 14 Å, and each sum is of the faded ones, though the chief couplings are given whole.", "In the model this order is stable against every small turn, so no spiral, canting or other order lies lower.", "In a classical Monte Carlo (UppASD) it orders at 40 K, against 63 K in mean field. The Curie–Weiss temperature is +63 K for these classical spins, and would be (S + 1)/S times that for quantum spins S with the same magnons.", "Magnons, by UppASD's linear spin-wave theory without anisotropy: their band is 7.6 meV wide, and the stiffness D of ħω = Dq² is 16 meV Å², the geometric mean of three principal values that run from 8.2 to 26. That is an exchange stiffness A of 0.34 pJ/m.", "In our tests this response put near neighbours' couplings up to about 4 meV too far in favour of the order that it started from. With couplings as weak as these, that can decide whether the order is stable, and raise its temperature and its magnons' energies and speeds.", "The remaining notes are on the crystal's structure and ground state.", "Another structure of this formula, one built by analogy with a form of SrV₂O₆, in space group Pnma, lies 7 meV per atom below the crystal.", "Its Eu has a moment of about 6 μB, which marks it as trivalent, or nearly so. The real trivalent ion has no moment in its ground state, since its orbital moment, which is left out here, cancels its spin. r²SCAN also puts its one empty majority-spin 4f level at or just above the Fermi level, which closes any real gap or makes it far too narrow.", "r²SCAN puts europium's filled 4f states too high, which often closes a gap, and then makes its magnetic order unreliable. In that functional the crystal's electrons nearly fill whole bands, so the real one may well be a semiconductor."]}, "run_times": {"this_property": ["r²SCAN+U single point (9 atoms, 120 k-points, spin-polarised, light settings): 71 s on 4 vCPUs (Intel Xeon).", "r²SCAN+U single point with exchange couplings (9 atoms, 225 k-points, spin-polarised): 3.5 min on 16 vCPUs (Intel Xeon).", "UppASD, classical Heisenberg Monte Carlo temperature scan with the model's ground state and spin waves (1 spin and 41 couplings per cell, supercells of some thousands of spins): 28 s on 16 vCPUs (AMD EPYC).", "Together these used 68 vCPU-minutes."]}}